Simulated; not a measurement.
{"formula": "YAu2Zn", "space_group": "Pnma", "property": "Mössbauer parameters", "of": {"nucleus": "197Au"}, "method": {"name": "r²SCAN", "program": "dft", "known_error": "Those of linear gold(I) were 11 to 38% too small, and those of square-planar gold(III) up to 1.9 mm/s off, most of all where the measured one is near zero."}, "notes": ["Spin–orbit coupling is left out, which can move the gradients at and beside Au. In our tests it moved some heavy elements' by next to nothing, and Bi's in Bi₂Se₃ by over half.", "The line was fitted to shifts from −1.47 to +2.45 mm/s, so one outside that range may be further off."], "structure": {"cell": {"a": 7.251, "b": 4.361, "c": 10.005}, "sites": [["Y", "4c", 0.2316, 0.25, 0.1743], ["Au", "4c", 0.064, 0.25, 0.8552], ["Au", "4c", 0.2404, 0.25, 0.471], ["Zn", "4c", 0.4376, 0.25, 0.8875]], "relaxed_in": "r²SCAN", "starting_structure": "a calculated one from the Alexandria database"}, "values": {"sites": {"Au1": {"isomer_shift_mm_per_s": null, "quadrupole_splitting_mm_per_s": -1.89, "Vzz_1e21_V_per_m2": -17.7, "asymmetry": 0.2, "Vzz_axis": "at 38° to its shortest bond (to Zn)"}, "Au2": {"isomer_shift_mm_per_s": null, "quadrupole_splitting_mm_per_s": 1.92, "Vzz_1e21_V_per_m2": 18.0, "asymmetry": 0.21, "Vzz_axis": "at 65° to its shortest bond (to Zn)"}}}, "ground_state": {"method": "r²SCAN", "program": "dft", "energy_above_hull_meV_per_atom": 31, "magnetic_order": "none"}, "notes_on_the_results": {"notes": ["The parameters are for atoms at rest. Velocities are for the γ ray of 77.3 keV. The splitting has the sign of eQVzz, for the ground level's tabulated quadrupole moment Q of +547 mb (Stone, IAEA, INDC(NDS)-0833, 2021). A site's number counts its element's sites in the structure's order.", "At Au1 the isomer shift comes out as +4.27 mm/s.", "At Au2 the isomer shift comes out as +4.84 mm/s.", "By Löwdin's projections in the DFT code, Au1's d orbitals hold 9.68 electrons, and dxy + dx²−y² − (dxz + dyz)/2 − dz² is +0.01, with z along the axis of Vzz; Au2's d orbitals hold 9.68 electrons, and dxy + dx²−y² − (dxz + dyz)/2 − dz² is +0.03, with z along the axis of Vzz. These counts move charge from anions to cations, so they compare only between sites with like neighbours, and to about 0.03 electron. A positive imbalance makes Vzz more positive, but uneven p orbitals, which aren't counted, often outweigh it.", "The isomer shift is against a source in Pt, from the density at the nucleus by a straight line that is fitted to the measured shifts of 12 sites. It misses those by nearly a fifth of their range, so the shift isn't given as a value."]}, "run_times": {"this_property": ["r²SCAN single point with electric field gradients (16 atoms, 616 k-points): 70 s on 4 vCPUs (Intel Xeon).", "r²SCAN single point with electric field gradients on a coarser k-mesh as a check (16 atoms, 288 k-points): 93 s on 4 vCPUs (Intel Xeon).", "r²SCAN single point (16 atoms, 288 k-points): 35 s on 16 vCPUs (Intel Xeon).", "Together these used 20 vCPU-minutes."]}}